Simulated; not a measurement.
{"formula": "Rb2HPO4·2H2O", "space_group": "P2_1/c", "property": "band gap", "method": {"name": "HSE06, without phonons or spin–orbit coupling, but for the values that name the coupling", "program": "dft"}, "notes": ["HSE06's band edges were sought on its k-mesh, at points where the ground state's bands lie at or near their edges, and where its own levels pointed to a narrower gap. So a place that symmetry doesn't fix is usually taken from those bands, and is only rough.", "Coordinates of k are in the reciprocal axes of the conventional cell."], "structure": {"cell": {"a": 7.411, "b": 13.623, "c": 7.778, "beta": 118.32}, "sites": [["Rb", "4e", 0.24, 0.0811, 0.2589], ["Rb", "4e", 0.247, 0.7346, 0.757], ["H", "4e", 0.1849, 0.5255, 0.3874], ["H", "4e", 0.1556, 0.5843, 0.9589], ["H", "4e", 0.2604, 0.2348, 0.9908], ["H", "4e", 0.3302, 0.5267, 0.1303], ["H", "4e", 0.3625, 0.582, 0.5646], ["P", "4e", 0.2358, 0.1456, 0.7394], ["O", "4e", 0.0774, 0.0792, 0.754], ["O", "4e", 0.1307, 0.2211, 0.5756], ["O", "4e", 0.2156, 0.5847, 0.4696], ["O", "4e", 0.301, 0.5892, 0.058], ["O", "4e", 0.3539, 0.2049, 0.9415], ["O", "4e", 0.405, 0.0898, 0.722]], "relaxed_in": "r²SCAN", "starting_structure": "a measured one from the Crystallography Open Database"}, "values": {"band_gap_eV": 6.56, "gap_type": "indirect, but nearly direct", "valence_top_at": "near k = (0.56, 0, −0.39)", "conduction_bottom_at": "Γ", "least_direct_gap_eV": 6.58, "least_direct_gap_at": "Γ", "band_gap_with_spin_orbit_eV": 6.56}, "ground_state": {"method": "r²SCAN", "program": "dft", "energy_above_hull_meV_per_atom": 0, "band_gap_eV": 5.48, "magnetic_order": "none"}, "notes_on_the_results": {"notes": ["Spin–orbit coupling doesn't change the gap in r²SCAN on this structure, and so is taken not to change HSE06's."], "on_the_method": {"known_error": "In our tests on 19 crystals other than halides to which it gave over 6 eV, HSE06 missed the measured gap, mostly an edge of absorption, by 0.65 eV on average, and was usually too narrow."}}, "run_times": {"this_property": ["HSE06 single point with band energies (56 atoms, 10 k-points, bands at 7 k-points): 53 s on 32 vCPUs (AMD EPYC).", "r²SCAN+SOC single point with band energies (56 atoms, 18 k-points, with a search for the band edges over many further k-points): 53 s on 16 vCPUs (AMD EPYC).", "Together these used 42 vCPU-minutes.", "Of these, the runs added for a study of the band edges with spin–orbit coupling (methods run: r²SCAN+SOC) used 14 vCPU-minutes.", "A calculation may also rest on runs that weren't added for it."]}}